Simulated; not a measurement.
{"material": "amorphous SiO₂/largely crystalline HfO₂ with an oxide layer of Ag, at 10.9×10¹⁴ cations/cm²", "family": "thinner and thicker dipole layers between amorphous silica and largely crystalline hafnia", "design": {"dopant": "Ag", "codopant": null, "share": 50, "cations": 12}, "added_cations_1e14_per_cm2": {"Ag": 10.88}, "method": "Learned potentials made this structure. NEP89 quenched the two films, and PET-MAD relaxed them, and then, with every mass set to 25 u, melted the middle of the stack at 5000 K, held it at 3200 K for 4.5 ps, cooled it to 1400 K in 9 ps and then to 100 K, and relaxed it. r²SCAN at 500 eV (PAW, Γ point, dipole correction) then relaxed it for up to 12 steps, towards 0.12 eV/Å. Atoms tagged 0 stayed where the potentials put them, and those tagged 2 moved as one body. The undoped stacks' and crystalline oxides' values were calculated beforehand in the DFT code, with the same PAW files. A threshold shift is the vacuum step of a blank, which is the same stack with a layer of HfO₂, less this stack's. The blank's layer has as many cations as this one. What HSE06 adds to the blank is taken from a blank with eight. No cell was tested for whether bonds still join the silica to the hafnia.", "check_against_measurements": "At this dose the method failed its check. With La, Al and Y, mean shifts from the blank were 0.37 V off, where predicting no shift gives 0.29, though the three came out in the measured order. From the stack with no layer, which wasn't the check's zero, they were 0.20 V off. The measured values were interpolated or scaled from other doses, and the other elements and quantities are unchecked at this one. No measured shift was compared for Ag.", "limits": "There is no silicon channel, gate metal or fixed charge, and the layer was put at the interface by hand. The potentials have no explicit long-range electrostatics. PET-MAD's energies favour large dipoles more than r²SCAN's do, so it probably exaggerates differences between layers. The slab's free faces can set its gap. The melt's height is fixed by an assumed volume for each oxide, which the added thickness mostly repeats.", "note": "This is one small glass. Its step scatters from glass to glass by 0.6 to 1.2 V, depending on the layer, so only the mean of many is a prediction. A state's shares are as the DFT code divides it among the atoms, and another division would give other shares.", "zero_of_the_shifts": "The blank only adds HfO₂ to HfO₂, which should shift nothing, yet its vacuum step lies 0.41 ± 0.05 V from that of the stack with no layer, for an unknown cause. So the zero of these shifts is unsure by about that much, and those from the blank were mostly more negative than the measured ones.", "threshold_shift_of_all_cells_V": {"mean": -1.134, "standard_error": 0.082, "cells": 111, "mean_from_the_stack_with_no_layer": -0.73}, "r2SCAN": {"vacuum_step_hafnia_less_silica_eV": -1.062, "slab_gap_eV": 2.181, "highest_filled_state_shares": {"Si": 0.01, "O": 0.38, "Hf": 0.01, "Ag": 0.59}, "lowest_empty_state_shares": {"Si": 0.03, "O": 0.36, "Hf": 0.03, "Ag": 0.59}, "threshold_shift_V": -0.367, "largest_force_left_eV_per_angstrom": 0.086, "dopants": {"Ag": {"effective_coordination_number": 2.72, "oxygen_bond_angstrom": 2.254, "share_of_its_oxygens_on_Si": 0.68, "share_of_its_oxygens_on_Hf": 0.48}}, "Si_O_Si_bridges": 42, "oxygens_on_one_Si": 13, "O_O_bonds": 0}, "structure_from_the_learned_potentials": {"cell_angstrom": [10.5, 10.5, 30.0], "elements": "Si Si O O O Si O Si Si O O Si O O Si O O O O O O Si O O Si Si Si Si O O O Si O O O O Si O Si O O O O O Si O O O Si O O Si O Si O O Si O O O Si O Si O O O O O Si O Si O O O O Hf O Hf O Hf O O Hf O Hf Hf O O Hf O O O Hf O Hf O Hf O O O Hf O Hf O Hf Hf O Hf O O O O O O O O O O O O Hf O O O O Hf Hf O O Hf O O O Hf Hf Hf O Hf O O Hf O O O Ag Ag Ag Ag Ag O Ag O Ag O Ag Ag O Ag Ag O O Ag", "tags": "011011000100011110110110101111011001110111111100100100111010000011000100212111112222122221121212211111221112212111212121221212121222212221112211111111111111111111", "positions_angstrom": [[5.265, 9.789, 6.499], [8.408, 4.877, 9.055], [7.466, 8.408, 14.828], [4.364, 3.748, 6.904], [8.389, 3.134, 8.66], [7.373, 7.758, 16.372], [2.082, 4.79, 7.554], [4.171, 7.804, 8.512], [0.012, 1.104, 7.226], [5.084, 0.914, 11.73], [4.382, 6.175, 8.232], [0.307, 8.926, 6.234], [2.952, 1.602, 7.709], [7.416, 1.126, 13.116], [8.099, 8.712, 11.157], [7.679, 3.584, 14.005], [7.916, 6.249, 13.182], [5.263, 8.869, 7.876], [7.302, 10.098, 11.012], [1.526, 10.15, 14.575], [6.665, 4.502, 9.024], [3.378, 7.879, 11.566], [1.83, 2.947, 9.45], [0.81, 10.486, 6.338], [2.346, 0.975, 14.166], [8.231, 9.89, 6.471], [7.834, 2.017, 14.442], [8.517, 7.67, 13.824], [3.401, 4.574, 12.221], [3.475, 9.407, 12.095], [0.596, 0.721, 8.724], [7.296, 5.95, 11.665], [7.3, 6.164, 16.132], [3.448, 6.298, 5.863], [4.139, 8.991, 5.573], [1.534, 2.253, 14.77], [3.541, 0.439, 11.614], [7.089, 2.211, 10.714], [2.056, 1.378, 9.042], [4.3, 7.069, 12.624], [9.242, 8.42, 10.048], [6.751, 1.616, 15.582], [8.413, 5.234, 10.713], [4.067, 7.921, 10.088], [6.708, 0.969, 11.676], [2.516, 1.249, 12.56], [1.498, 8.148, 5.443], [10.365, 4.466, 9.031], [0.126, 2.71, 15.495], [6.758, 9.815, 5.812], [2.825, 8.132, 7.654], [6.85, 2.921, 9.28], [8.307, 6.558, 8.324], [2.994, 7.885, 6.046], [1.863, 7.356, 11.546], [2.939, 0.568, 10.108], [4.554, 5.474, 12.891], [8.932, 0.849, 6.863], [5.927, 5.152, 11.977], [9.318, 9.075, 5.545], [3.603, 5.219, 7.124], [0.397, 2.699, 7.115], [4.455, 2.186, 7.51], [5.073, 0.924, 6.673], [4.68, 5.255, 14.494], [0.013, 4.242, 14.85], [5.297, 2.321, 8.909], [10.45, 8.149, 7.653], [1.056, 3.74, 8.224], [7.04, 7.472, 11.121], [9.045, 8.014, 8.482], [8.076, 9.159, 7.904], [2.14, 5.703, 24.497], [3.897, 9.361, 18.991], [9.136, 5.703, 24.494], [9.065, 8.84, 19.042], [5.314, 6.708, 19.605], [3.915, 5.425, 20.312], [9.408, 1.756, 14.877], [7.184, 0.798, 20.405], [9.129, 2.893, 24.553], [2.134, 0.452, 24.503], [0.387, 1.744, 24.131], [0.39, 0.491, 22.548], [9.248, 3.506, 18.439], [9.142, 9.582, 23.034], [9.14, 0.454, 24.505], [0.386, 3.217, 22.745], [3.888, 6.992, 24.129], [8.621, 3.758, 16.574], [5.636, 9.734, 20.902], [5.637, 8.142, 24.556], [7.255, 5.694, 20.355], [5.633, 0.452, 24.49], [2.017, 8.422, 19.03], [7.395, 0.485, 22.547], [2.138, 4.33, 23.026], [9.157, 4.895, 20.86], [2.422, 6.862, 20.199], [2.078, 4.428, 20.878], [8.595, 4.97, 15.068], [7.303, 10.006, 18.861], [9.133, 4.328, 23.028], [7.374, 5.739, 22.547], [0.5, 5.784, 20.412], [3.806, 0.558, 20.318], [9.668, 6.939, 14.679], [5.63, 4.332, 23.03], [2.14, 2.894, 24.554], [7.668, 7.626, 19.866], [2.138, 8.145, 24.555], [2.081, 9.711, 20.843], [0.036, 7.521, 19.553], [5.434, 1.654, 19.97], [7.392, 8.463, 22.744], [8.07, 2.141, 19.321], [5.633, 5.7, 24.508], [9.172, 10.107, 20.806], [3.876, 0.483, 22.542], [0.479, 4.684, 18.768], [5.638, 9.574, 23.026], [5.63, 2.893, 24.554], [0.077, 2.299, 19.64], [3.889, 8.459, 22.737], [8.703, 8.236, 17.174], [3.882, 1.743, 24.123], [1.944, 3.086, 19.16], [3.885, 3.207, 22.729], [5.657, 4.542, 20.954], [7.387, 6.992, 24.131], [0.39, 8.463, 22.734], [0.392, 5.74, 22.542], [7.38, 3.213, 22.735], [0.541, 0.603, 20.477], [0.39, 6.996, 24.125], [2.139, 9.58, 23.028], [3.892, 5.736, 22.546], [5.781, 8.593, 19.124], [2.246, 1.817, 20.828], [2.384, 7.605, 17.289], [7.383, 1.746, 24.125], [9.143, 8.142, 24.557], [3.591, 4.301, 18.714], [7.636, 4.799, 18.702], [0.864, 10.3, 16.611], [5.042, 3.166, 15.13], [0.746, 7.369, 16.026], [5.601, 10.083, 15.392], [1.139, 8.417, 13.349], [0.365, 2.592, 17.101], [4.116, 4.437, 10.102], [8.884, 8.658, 12.605], [0.844, 5.877, 10.433], [6.02, 8.311, 17.082], [5.616, 4.87, 17.454], [3.585, 6.469, 15.908], [0.433, 9.912, 18.731], [6.229, 2.062, 17.699], [1.656, 4.557, 13.439], [3.892, 1.007, 14.717], [2.929, 1.393, 18.604], [3.573, 1.162, 16.737]]}, "structure_after_r2SCAN": {"cell_angstrom": [10.5, 10.5, 30.0], "elements": "Si Si O O O Si O Si Si O O Si O O Si O O O O O O Si O O Si Si Si Si O O O Si O O O O Si O Si O O O O O Si O O O Si O O Si O Si O O Si O O O Si O Si O O O O O Si O Si O O O O Hf O Hf O Hf O O Hf O Hf Hf O O Hf O O O Hf O Hf O Hf O O O Hf O Hf O Hf Hf O Hf O O O O O O O O O O O O Hf O O O O Hf Hf O O Hf O O O Hf Hf Hf O Hf O O Hf O O O Ag Ag Ag Ag Ag O Ag O Ag O Ag Ag O Ag Ag O O Ag", "tags": "011011000100011110110110101111011001110111111100100100111010000011000100212111112222122221121212211111221112212111212121221212121222212221112211111111111111111111", "positions_angstrom": [[5.265, 9.789, 6.499], [8.422, 4.879, 9.034], [7.519, 8.38, 14.782], [4.364, 3.748, 6.904], [8.384, 3.152, 8.58], [7.428, 7.711, 16.31], [2.082, 4.79, 7.554], [4.171, 7.804, 8.512], [0.012, 1.104, 7.226], [5.141, 0.909, 11.672], [4.382, 6.175, 8.232], [0.307, 8.926, 6.234], [2.952, 1.602, 7.709], [7.492, 1.092, 13.044], [8.133, 8.692, 11.142], [7.75, 3.544, 13.928], [7.969, 6.222, 13.143], [5.263, 8.869, 7.876], [7.334, 10.068, 10.959], [1.633, 10.172, 14.538], [6.665, 4.502, 9.024], [3.401, 7.883, 11.56], [1.827, 2.944, 9.447], [0.81, 10.486, 6.338], [2.447, 0.999, 14.12], [8.231, 9.89, 6.471], [7.914, 1.979, 14.368], [8.57, 7.635, 13.788], [3.434, 4.581, 12.142], [3.523, 9.413, 12.073], [0.596, 0.721, 8.724], [7.328, 5.933, 11.641], [7.34, 6.12, 16.058], [3.448, 6.298, 5.863], [4.139, 8.991, 5.573], [1.625, 2.269, 14.717], [3.598, 0.438, 11.572], [7.151, 2.184, 10.648], [2.056, 1.378, 9.042], [4.329, 7.063, 12.599], [9.28, 8.41, 10.037], [6.845, 1.566, 15.51], [8.439, 5.213, 10.69], [4.078, 7.921, 10.079], [6.766, 0.947, 11.616], [2.587, 1.267, 12.514], [1.498, 8.148, 5.443], [10.365, 4.466, 9.031], [0.196, 2.69, 15.416], [6.758, 9.815, 5.812], [2.825, 8.132, 7.654], [6.865, 2.92, 9.242], [8.307, 6.558, 8.324], [2.994, 7.885, 6.046], [1.881, 7.376, 11.522], [2.966, 0.56, 10.078], [4.581, 5.466, 12.846], [8.932, 0.849, 6.863], [5.96, 5.143, 11.953], [9.318, 9.075, 5.545], [3.603, 5.219, 7.124], [0.397, 2.699, 7.115], [4.455, 2.186, 7.51], [5.073, 0.924, 6.673], [4.724, 5.226, 14.44], [0.068, 4.226, 14.787], [5.297, 2.321, 8.909], [10.45, 8.149, 7.653], [1.056, 3.74, 8.224], [7.072, 7.455, 11.102], [9.045, 8.014, 8.482], [8.076, 9.159, 7.904], [2.211, 5.689, 24.416], [3.961, 9.328, 18.92], [9.207, 5.689, 24.412], [9.129, 8.805, 18.97], [5.387, 6.675, 19.518], [3.986, 5.402, 20.232], [9.498, 1.729, 14.777], [7.257, 0.761, 20.32], [9.2, 2.88, 24.472], [2.206, 0.438, 24.422], [0.458, 1.73, 24.05], [0.462, 0.477, 22.466], [9.325, 3.467, 18.367], [9.214, 9.568, 22.952], [9.212, 0.44, 24.424], [0.457, 3.203, 22.664], [3.959, 6.979, 24.048], [8.675, 3.71, 16.502], [5.705, 9.71, 20.822], [5.708, 8.129, 24.475], [7.326, 5.67, 20.277], [5.704, 0.438, 24.408], [2.082, 8.396, 18.954], [7.467, 0.472, 22.466], [2.21, 4.316, 22.945], [9.23, 4.863, 20.791], [2.488, 6.83, 20.107], [2.149, 4.406, 20.804], [8.649, 4.926, 15.006], [7.369, 9.972, 18.777], [9.204, 4.314, 22.946], [7.445, 5.725, 22.466], [0.572, 5.76, 20.331], [3.884, 0.532, 20.239], [9.722, 6.904, 14.641], [5.702, 4.319, 22.949], [2.211, 2.881, 24.473], [7.731, 7.604, 19.804], [2.209, 8.131, 24.474], [2.15, 9.689, 20.765], [0.101, 7.498, 19.491], [5.509, 1.623, 19.88], [7.463, 8.449, 22.663], [8.147, 2.088, 19.225], [5.704, 5.687, 24.427], [9.24, 10.085, 20.727], [3.947, 0.47, 22.461], [0.548, 4.662, 18.692], [5.71, 9.56, 22.945], [5.702, 2.879, 24.473], [0.154, 2.28, 19.576], [3.96, 8.445, 22.655], [8.757, 8.168, 17.121], [3.954, 1.73, 24.042], [2.018, 3.068, 19.096], [3.956, 3.193, 22.648], [5.728, 4.523, 20.874], [7.458, 6.978, 24.05], [0.462, 8.449, 22.653], [0.463, 5.726, 22.461], [7.452, 3.199, 22.654], [0.611, 0.58, 20.399], [0.462, 6.983, 24.044], [2.211, 9.567, 22.947], [3.963, 5.722, 22.464], [5.845, 8.559, 19.048], [2.32, 1.791, 20.753], [2.431, 7.581, 17.211], [7.454, 1.732, 24.044], [9.214, 8.129, 24.476], [3.656, 4.276, 18.642], [7.733, 4.776, 18.636], [0.935, 10.303, 16.552], [5.152, 3.148, 15.036], [0.82, 7.334, 15.931], [5.642, 10.04, 15.375], [1.162, 8.48, 13.3], [0.419, 2.554, 17.022], [4.189, 4.47, 10.052], [8.931, 8.632, 12.577], [0.885, 5.862, 10.43], [6.078, 8.273, 17.018], [5.704, 4.826, 17.373], [3.629, 6.393, 15.878], [0.492, 9.883, 18.655], [6.304, 2.035, 17.61], [1.684, 4.563, 13.356], [3.997, 1.029, 14.644], [2.978, 1.358, 18.532], [3.669, 1.166, 16.673]]}, "run_times": ["melt and quench of 2 cells with the learned potential PET-MAD, 64 runs (162 atoms): 2,714 to 6,648 s each on 4 vCPUs (AMD EPYC, Intel Xeon).", "r²SCAN relaxation, 126 runs (162 atoms): 126 to 1,139 s each on 16 vCPUs (AMD EPYC, Intel Xeon).", "HSE06 single point, 3 runs (162 atoms): 479 to 527 s each on 16 vCPUs (AMD EPYC)."]}